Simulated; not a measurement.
{"formula": "ZrTaAl2", "space_group": "Pnma", "property": "plasma frequency and Fermi velocity", "method": {"name": "r²SCAN", "program": "The DFT code and BoltzTraP2 26.3.1", "known_error": "In our tests on 28 metals, its plasma frequencies missed the measured ones by 13% in the median and were mostly too high, most of all in the magnets Fe and FeSn, at 1.7 and 2.6 times the measured."}, "notes": ["BoltzTraP2 interpolated the bands from 840 irreducible k-points. The sums over the Fermi surface are at 300 K, without spin–orbit coupling. The plasma frequency is Drude's, unscreened. All electrons are taken to have one mean free path λ, which isn't calculated. Correlations that make electrons heavier are left out."], "structure": {"cell": {"a": 7.341, "b": 3.716, "c": 10.722}, "sites": [["Zr", "4c", 0.2284, 0.25, 0.1988], ["Ta", "4c", 0.4521, 0.25, 0.9073], ["Al", "4c", 0.0707, 0.25, 0.8391], ["Al", "4c", 0.3005, 0.25, 0.4862]], "relaxed_in": "r²SCAN", "starting_structure": "a calculated one from the Alexandria database"}, "values": {"plasma_frequency_eV": 3.13, "rms_fermi_velocity_1e5_m_per_s": 4.18, "resistivity_times_mean_free_path_1e-16_ohm_m2": 22.0, "lowest_plasma_frequency_eV": 2.5, "highest_plasma_frequency_eV": 4.08, "resistivity_times_mean_free_path_along_best_axis_1e-16_ohm_m2": 12.8, "resistivity_times_mean_free_path_along_worst_axis_1e-16_ohm_m2": 35.9}, "ground_state": {"method": "r²SCAN", "program": "dft", "energy_above_hull_meV_per_atom": 113, "magnetic_order": "none"}, "notes_on_the_results": {"notes": ["The plasma frequency is 4.08 eV along b, 2.52 along c and 2.50 along a, with a root mean square of 3.13. On their own k-mesh, these sums have 0.39 states per eV and atom at the Fermi level.", "The resistivity times λ is 12.8 × 10⁻¹⁶ Ω m² along b, 32.8 along c and 35.9 along a, with a harmonic mean of 22.0."]}, "run_times": {"this_property": ["r²SCAN single point with band energies, 7 runs (16 atoms, 162 k-points): from 15 s (bands at 60 k-points) to 96 s (bands at 840 k-points) on 16 vCPUs, summing to 3.9 min.", "BoltzTraP2, band interpolation and Boltzmann transport, 4 runs (16 atoms): from 3 s (9 bands, 60 irreducible k-points) to 8 s (10 bands, 840 irreducible k-points) on 4 vCPUs (AMD EPYC), summing to 19 s.", "Together these used 63 vCPU-minutes."]}}